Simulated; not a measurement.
{"series": "Ions by the loss of tBu from P(tBu)X2, in the gas", "what_changes": "the ligand X", "about": "These values are gathered from the members' own records, and the series may have further members that aren't given here. A pair of members is compared in the methods that have both. The methods disagree on it if two put it in opposite orders, each by more than any stated margin, and it's otherwise too close to tell if one is within that margin. Signs are counted likewise. A percentage is null where the mean size is within the margin. Agreement between methods doesn't show that they're right.", "quantities": [{"quantity": "the threshold at 0 K of dissociative attachment, with the electron on what is lost, in eV", "methods_and_checks": ["A threshold is the least energy that an electron has to bring for the parts at rest, with no barrier or resonance calculated, and a negative one means that the step gives out energy. Single points in PySCF, in a triple-zeta basis with diffuse functions (quadruple zeta for CCSD(T)), on ωB97X-D3(BJ) structures, with a shared spin–orbit shift and, unless the value is vertical, zero-point energy. A member may never have been made. Each ion has the lowest form that any start reached. Other isomers weren't searched for, and may lie lower. Thresholds of attachment aren't checked against measurements."], "members": [{"member": "e⁻ + PH2(tBu) → PH2 + tBu⁻ (X = H)", "ωB97M-V": 2.92, "PBE0-D3(BJ)": 2.85, "r²SCAN-D4": 2.64, "B2GP-PLYP-D3(BJ)": 2.85, "CCSD(T)": 2.82}, {"member": "e⁻ + PMe2(tBu) → PMe2 + tBu⁻ (X = Me)", "ωB97M-V": 2.96, "PBE0-D3(BJ)": 2.84, "r²SCAN-D4": 2.64, "B2GP-PLYP-D3(BJ)": 2.88, "CCSD(T)": 2.89}, {"member": "e⁻ + P(tBu)Cl2 → PCl2 + tBu⁻ (X = Cl)", "ωB97M-V": 2.93, "PBE0-D3(BJ)": 2.82, "r²SCAN-D4": 2.62, "B2GP-PLYP-D3(BJ)": 2.87, "CCSD(T)": 2.86}], "agreement": {"margin": 0.05, "all methods": {"on_each_member's_sign": {"agree": 3, "disagree": 0}, "on_each_pair's_order": {"agree": 0, "disagree": 0, "too_close_to_tell": 3}}, "PBE0-D3(BJ) against ωB97M-V": {"on_each_member's_sign": {"agree": 3, "disagree": 0}, "on_each_pair's_order": {"agree": 0, "disagree": 0, "too_close_to_tell": 3}, "mean_difference": -0.1, "mean_absolute_difference_as_percent_of_the_mean_size": 3.4, "mean_absolute_difference_in_changes_between_members_as_percent_of_their_mean_size": null}, "r²SCAN-D4 against ωB97M-V": {"on_each_member's_sign": {"agree": 3, "disagree": 0}, "on_each_pair's_order": {"agree": 0, "disagree": 0, "too_close_to_tell": 3}, "mean_difference": -0.303, "mean_absolute_difference_as_percent_of_the_mean_size": 10.3, "mean_absolute_difference_in_changes_between_members_as_percent_of_their_mean_size": null}, "B2GP-PLYP-D3(BJ) against ωB97M-V": {"on_each_member's_sign": {"agree": 3, "disagree": 0}, "on_each_pair's_order": {"agree": 0, "disagree": 0, "too_close_to_tell": 3}, "mean_difference": -0.07, "mean_absolute_difference_as_percent_of_the_mean_size": 2.4, "mean_absolute_difference_in_changes_between_members_as_percent_of_their_mean_size": null}, "CCSD(T) against ωB97M-V": {"on_each_member's_sign": {"agree": 3, "disagree": 0}, "on_each_pair's_order": {"agree": 0, "disagree": 0, "too_close_to_tell": 3}, "mean_difference": -0.08, "mean_absolute_difference_as_percent_of_the_mean_size": 2.7, "mean_absolute_difference_in_changes_between_members_as_percent_of_their_mean_size": null}}}, {"quantity": "the threshold at 0 K of dissociative ionisation, in eV", "methods_and_checks": ["A threshold is the least energy that an electron has to bring for the parts at rest, with no barrier or resonance calculated, and a negative one means that the step gives out energy. Single points in PySCF, in a triple-zeta basis with diffuse functions (quadruple zeta for CCSD(T)), on ωB97X-D3(BJ) structures, with a shared spin–orbit shift and, unless the value is vertical, zero-point energy. A member may never have been made. Each ion has the lowest form that any start reached. Other isomers weren't searched for, and may lie lower. The check that follows covers only the members that are marked as within it. On 16 measured thresholds of dissociative ionisation (of halomethanes, three hydrides and three carbonyls), ωB97M-V is off by a mean of 0.25 eV (2.1%), which passes the limit of 3% that was set beforehand, as do its trends."], "members": [{"member": "e⁻ + PH2(tBu) → PH2⁺ + tBu + 2 e⁻ (X = H)", "ωB97M-V": 12.47, "PBE0-D3(BJ)": 12.6, "r²SCAN-D4": 12.57, "B2GP-PLYP-D3(BJ)": 12.5, "CCSD(T)": 12.6}, {"member": "e⁻ + PMe2(tBu) → PMe2⁺ + tBu + 2 e⁻ (X = Me)", "ωB97M-V": 10.58, "PBE0-D3(BJ)": 10.58, "r²SCAN-D4": 10.45, "B2GP-PLYP-D3(BJ)": 10.65, "CCSD(T)": 10.82}, {"member": "e⁻ + P(tBu)Cl2 → PCl2⁺ + tBu + 2 e⁻ (X = Cl)", "ωB97M-V": 11.28, "PBE0-D3(BJ)": 11.28, "r²SCAN-D4": 11.08, "B2GP-PLYP-D3(BJ)": 11.33, "CCSD(T)": 11.44}], "agreement": {"margin": 0.05, "all methods": {"on_each_member's_sign": {"agree": 3, "disagree": 0}, "on_each_pair's_order": {"agree": 3, "disagree": 0}}, "PBE0-D3(BJ) against ωB97M-V": {"on_each_member's_sign": {"agree": 3, "disagree": 0}, "on_each_pair's_order": {"agree": 3, "disagree": 0}, "mean_difference": 0.0433, "mean_absolute_difference_as_percent_of_the_mean_size": 0.4, "mean_absolute_difference_in_changes_between_members_as_percent_of_their_mean_size": 6.9}, "r²SCAN-D4 against ωB97M-V": {"on_each_member's_sign": {"agree": 3, "disagree": 0}, "on_each_pair's_order": {"agree": 3, "disagree": 0}, "mean_difference": -0.0767, "mean_absolute_difference_as_percent_of_the_mean_size": 1.3, "mean_absolute_difference_in_changes_between_members_as_percent_of_their_mean_size": 15.9}, "B2GP-PLYP-D3(BJ) against ωB97M-V": {"on_each_member's_sign": {"agree": 3, "disagree": 0}, "on_each_pair's_order": {"agree": 3, "disagree": 0}, "mean_difference": 0.05, "mean_absolute_difference_as_percent_of_the_mean_size": 0.4, "mean_absolute_difference_in_changes_between_members_as_percent_of_their_mean_size": 2.1}, "CCSD(T) against ωB97M-V": {"on_each_member's_sign": {"agree": 3, "disagree": 0}, "on_each_pair's_order": {"agree": 3, "disagree": 0}, "mean_difference": 0.177, "mean_absolute_difference_as_percent_of_the_mean_size": 1.5, "mean_absolute_difference_in_changes_between_members_as_percent_of_their_mean_size": 5.8}}}, {"quantity": "the threshold at 0 K of dissociative attachment, with the electron on what remains, in eV", "methods_and_checks": ["A threshold is the least energy that an electron has to bring for the parts at rest, with no barrier or resonance calculated, and a negative one means that the step gives out energy. Single points in PySCF, in a triple-zeta basis with diffuse functions (quadruple zeta for CCSD(T)), on ωB97X-D3(BJ) structures, with a shared spin–orbit shift and, unless the value is vertical, zero-point energy. A member may never have been made. Each ion has the lowest form that any start reached. Other isomers weren't searched for, and may lie lower. Thresholds of attachment aren't checked against measurements."], "members": [{"member": "e⁻ + PH2(tBu) → PH2⁻ + tBu (X = H)", "ωB97M-V": 1.56, "PBE0-D3(BJ)": 1.46, "r²SCAN-D4": 1.29, "B2GP-PLYP-D3(BJ)": 1.6, "CCSD(T)": 1.6}, {"member": "e⁻ + PMe2(tBu) → PMe2⁻ + tBu (X = Me)", "ωB97M-V": 2.22, "PBE0-D3(BJ)": 2.13, "r²SCAN-D4": 1.95, "B2GP-PLYP-D3(BJ)": 2.23, "CCSD(T)": 2.25}, {"member": "e⁻ + P(tBu)Cl2 → PCl2⁻ + tBu (X = Cl)", "ωB97M-V": 1.16, "PBE0-D3(BJ)": 1.1, "r²SCAN-D4": 0.97, "B2GP-PLYP-D3(BJ)": 1.2, "CCSD(T)": 1.22}], "agreement": {"margin": 0.05, "all methods": {"on_each_member's_sign": {"agree": 3, "disagree": 0}, "on_each_pair's_order": {"agree": 3, "disagree": 0}}, "PBE0-D3(BJ) against ωB97M-V": {"on_each_member's_sign": {"agree": 3, "disagree": 0}, "on_each_pair's_order": {"agree": 3, "disagree": 0}, "mean_difference": -0.0833, "mean_absolute_difference_as_percent_of_the_mean_size": 5.1, "mean_absolute_difference_in_changes_between_members_as_percent_of_their_mean_size": 3.8}, "r²SCAN-D4 against ωB97M-V": {"on_each_member's_sign": {"agree": 3, "disagree": 0}, "on_each_pair's_order": {"agree": 3, "disagree": 0}, "mean_difference": -0.243, "mean_absolute_difference_as_percent_of_the_mean_size": 14.8, "mean_absolute_difference_in_changes_between_members_as_percent_of_their_mean_size": 7.5}, "B2GP-PLYP-D3(BJ) against ωB97M-V": {"on_each_member's_sign": {"agree": 3, "disagree": 0}, "on_each_pair's_order": {"agree": 3, "disagree": 0}, "mean_difference": 0.03, "mean_absolute_difference_as_percent_of_the_mean_size": 1.8, "mean_absolute_difference_in_changes_between_members_as_percent_of_their_mean_size": 2.8}, "CCSD(T) against ωB97M-V": {"on_each_member's_sign": {"agree": 3, "disagree": 0}, "on_each_pair's_order": {"agree": 3, "disagree": 0}, "mean_difference": 0.0433, "mean_absolute_difference_as_percent_of_the_mean_size": 2.6, "mean_absolute_difference_in_changes_between_members_as_percent_of_their_mean_size": 2.8}}}]}